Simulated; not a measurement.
{"material": "Be₄B on 3C-SiC(001)", "family": "contacts to silicon carbide", "design": {"semiconductor": "3C-SiC", "face": "(001)", "contact": "Be4B"}, "name": "Be₄B on 3C-SiC(001)", "semiconductor": "3C-SiC", "semiconductor_face": "(001)", "contact": "Be4B", "contact_structure": "relaxed from COD 1511458", "contact_space_group": "P4/nmm", "spin": "none, so any magnetic order is left out", "terminating_element": null, "segregated_element": null, "method": "Periodic cells of alternating semiconductor and contact, each with two interfaces and its own orientation of the contact, which takes the strain. The learned potential PET-MAD chose each cell's endings and arrangement. Our DFT code then relaxed all but the semiconductor's middle in r²SCAN (PAW, 480 eV). A barrier joins r²SCAN's Fermi level to the bulk's HSE06 band edges through the electrostatic potential in that middle, with spin–orbit coupling in the valence edge. It and the interface energy are means of the cell's two interfaces. The interface energy is against the bulk semiconductor and the strained contact, whose strain energy is the learned potential's, at the chemical potentials given, which are in the middle of any range that is left free, and against the pure element for any added atoms. That with no reservoir has each cell at the potentials that favour it least, of those that the two crystals allow. A relaxation has settled once its forces are under 0.12 eV/Å and the next step promises under 0.03 eV, or once they are under 0.35 eV/Å and two steps have gained under 0.03 eV.", "check_against_measurements": {"summary": "This method failed its comparison with measurements on such contacts. Against 8 published barriers of cleanly laid or reacted contacts on bare 6H-SiC, it was 0.39 eV off (root mean square), and 0.18 eV too high on average. Seven more, on oxygen-covered 3C-SiC, were 0.71 eV too low. Over all 15, the difference between two contacts was 0.51 eV off, which is worse than the 0.41 eV of predicting none, and had the right sign in only 12 of 23 pairs that differ by 0.2 eV or more. Most compounds, and interface energies, are unchecked. The calculated gaps are 0.11 to 0.14 eV under the measured ones in Hara's thesis (Kyoto University). So these values are this method's, and aren't known to be a real contact's.", "properties": {}}, "notes": ["every interface is clean and at 0 K; the search lets the outer 3 to 4 Å of each crystal mix, which for a reactive metal can take up most or all of the contact, as that may be only 11 Å thick", "the search is short and can miss the lowest arrangement, and the barriers have no image lowering or band bending", "the k-mesh is shifted to leave out the zone's centre, so states at a band's very edge aren't sampled; a negative barrier means that the Fermi level lies in the band, and its size is rough", "VASP supplied the band edges' small steps from the k-mesh to the true extrema, and the spin–orbit shift"], "caution": "Some of these results are doubtful; see the notes after them.", "electron_barrier_eV": 0.21, "hole_barrier_eV": 2.01, "hse06_band_gap_eV": 2.22, "interface_energy_J_per_m2": 2.15, "interface_energy_with_no_reservoir_J_per_m2": 2.34, "values_are": "means over the cells", "cells_without_a_result": 0, "barrier_standard_error_eV": 0.37, "barrier_standard_error_is": "from the difference between a cell's two interfaces", "chemical_potentials_against_the_elements_eV": {"Si": -0.36, "C": -0.36, "Be": -0.01, "B": -0.04}, "cells": [{"contact_face": "(001)", "contact_strains_percent": [2.8, 2.8], "area_angstrom2": 47.4, "formula": "C60B15Be74Si55", "electron_barrier_eV": 0.24, "hole_barrier_eV": 1.98, "interface_energy_J_per_m2": 2.08, "rough_electron_barriers_at_the_semiconductors_upper_and_lower_faces_from_the_field_in_its_middle_eV": [0.31, 0.17], "k_mesh": [4, 4, 1], "largest_force_eV_per_angstrom": 0.034, "relaxation_settled": true, "thickest_mixed_layer_angstrom": 0.0, "contact_atoms": 89, "contact_atoms_over_3.6_angstrom_from_the_semiconductors": 51, "structure_from_the_learned_potential": {"lattice_angstrom": [[3.079, 6.157, 0.0], [-6.157, 3.079, 0.0], [-2.997, 0.124, 40.265]], "species": ["Be", "Be", "Be", "Be", "Be", "Be", "Be", "Be", "B", "B", "B", "B", "Be", "Be", "Be", "Be", "Be", "Be", "Be", "Be", "Be", "C", "C", "C", "C", "C", "Si", "Si", "Si", "Si", "Si", "C", "C", "C", "C", "C", "Si", "Si", "Si", "Si", "Si", "C", "C", "C", "C", "C", "Si", "Si", "Si", "Si", "Si", "C", "C", "C", "C", "C", "Si", "Si", "Si", "Si", "Si", "C", "C", "C", "C", "C", "Si", "Si", "Si", "Si", "Si", "C", "C", "C", "C", "C", "Si", "Si", "Si", "Si", "Si", "C", "C", "C", "C", "C", "Si", "Si", "Si", "Si", "Si", "C", "C", "C", "C", "C", "Si", "Si", "Si", "Si", "Si", "C", "C", "C", "C", "C", "Si", "Si", "Si", "Si", "Si", "C", "C", "C", "C", "C", "Si", "Si", "Si", "Si", "Si", "C", "C", "C", "C", "C", "Si", "Si", "Si", "Si", "Si", "C", "C", "C", "C", "C", "Be", "Be", "Be", "Be", "Be", "Be", "Be", "Be", "Be", "B", "B", "B", "Be", "Be", "Be", "Be", "Be", "Be", "Be", "Be", "Be", "Be", "Be", "Be", "Be", "Be", "Be", "Be", "Be", "Be", "Be", "Be", "Be", "Be", "Be", "Be", "B", "B", "B", "B", "Be", "Be", "Be", "Be", "Be", "Be", "Be", "Be", "B", "B", "B", "B", "Be", "Be", "Be", "Be", "Be", "Be", "Be", "Be", "Be", "Be", "Be", "Be", "Be", "Be", "Be", "Be"], "cartesian_positions_angstrom": [[1.514, 5.146, -14.934], [-1.519, 7.184, -14.927], [-3.559, 6.26, -14.801], [-5.684, 2.99, -14.807], [-2.446, 1.729, -14.604], [-0.639, 4.444, -14.607], [-0.263, 2.186, -14.475], [-2.819, 3.988, -14.476], [-4.061, 2.655, -14.028], [0.975, 3.519, -14.031], [-1.15, 0.486, -13.938], [-1.933, 5.685, -13.939], [-1.629, 7.539, -12.764], [1.621, 4.789, -12.766], [-1.486, 1.621, -12.504], [-1.597, 4.55, -12.506], [-3.232, 6.026, -12.456], [-6.006, 3.223, -12.458], [-3.253, 3.072, -12.332], [0.169, 3.097, -12.333], [-0.001, 6.164, -12.408], [-3.081, 7.703, -11.608], [-0.003, 7.671, -11.508], [0.001, 4.656, -11.508], [-3.041, 4.59, -11.43], [-0.04, 1.579, -11.431], [-4.62, 4.623, -10.42], [-1.544, 7.706, -10.376], [1.543, 4.62, -10.377], [-1.536, 1.531, -10.282], [-1.543, 4.639, -10.282], [-4.63, 3.083, -9.289], [-4.607, 6.163, -9.29], [1.541, 6.137, -9.252], [-1.542, 6.188, -9.252], [-1.54, 3.085, -9.233], [-3.071, 9.232, -8.171], [-3.088, 6.17, -8.171], [0.016, 3.079, -8.17], [-3.094, 3.087, -8.17], [0.0, 6.161, -8.159], [-3.086, 4.626, -7.085], [0.005, 1.539, -7.085], [-3.079, 1.546, -7.081], [-0.001, 4.619, -7.081], [-3.08, 7.7, -7.076], [-1.537, 1.543, -5.992], [-1.543, 4.619, -5.992], [-4.619, 4.62, -5.987], [1.538, 4.622, -5.987], [-1.539, 7.696, -5.987], [-4.618, 3.079, -4.9], [1.538, 3.081, -4.9], [1.539, 6.161, -4.902], [-1.54, 3.081, -4.903], [-1.54, 6.157, -4.901], [0.0, 6.157, -3.81], [-3.079, 3.079, -3.81], [-3.079, 6.157, -3.81], [0.0, 0.0, -3.81], [0.0, 3.079, -3.81], [-3.079, 1.539, -2.721], [-3.079, 4.618, -2.721], [-3.079, 7.696, -2.721], [0.0, 1.539, -2.721], [0.0, 4.618, -2.721], [1.539, 4.618, -1.633], [-1.539, 1.539, -1.633], [-1.539, 4.618, -1.633], [-1.539, 7.696, -1.633], [-4.618, 4.618, -1.633], [1.539, 6.157, -0.544], [-1.539, 3.079, -0.544], [-1.539, 6.157, -0.544], [-4.618, 3.079, -0.544], [1.539, 3.079, -0.544], [-3.079, 6.157, 0.544], [0.0, 0.0, 0.544], [0.0, 3.079, 0.544], [0.0, 6.157, 0.544], [-3.079, 3.079, 0.544], [-3.079, 7.696, 1.633], [0.0, 1.539, 1.633], [0.0, 4.618, 1.633], [-3.079, 1.539, 1.633], [-3.079, 4.618, 1.633], [-1.539, 4.618, 2.721], [-1.539, 7.696, 2.721], [-4.618, 4.618, 2.721], [1.539, 4.618, 2.721], [-1.539, 1.539, 2.721], [-1.539, 6.157, 3.81], [-4.618, 3.079, 3.81], [1.539, 3.079, 3.81], [1.539, 6.157, 3.81], [-1.539, 3.079, 3.81], [0.0, 3.075, 4.9], [0.001, 6.155, 4.899], [-3.078, 3.077, 4.9], [-3.079, 6.156, 4.9], [0.001, -0.002, 4.901], [0.001, 4.615, 5.988], [-3.078, 1.537, 5.99], [-3.082, 4.617, 5.99], [-3.078, 7.695, 5.992], [0.001, 1.536, 5.994], [-1.54, 4.617, 7.073], [1.538, 4.611, 7.08], [-1.535, 7.695, 7.082], [-1.541, 1.532, 7.081], [-4.618, 4.614, 7.087], [-1.539, 3.081, 8.159], [-1.534, 6.154, 8.167], [1.53, 6.145, 8.171], [-4.612, 3.073, 8.18], [1.54, 3.076, 8.179], [3.07, 6.144, 9.25], [-0.014, 3.085, 9.256], [-3.063, 6.153, 9.259], [-3.06, 3.075, 9.265], [-0.008, 6.14, 9.273], [-0.023, 1.538, 10.315], [0.011, 7.681, 10.345], [-3.086, 7.688, 10.356], [-3.042, 4.625, 10.357], [-0.017, 4.602, 10.393], [-4.626, 4.64, 11.335], [-1.529, 7.718, 11.433], [-1.534, 1.504, 11.434], [1.537, 4.598, 11.447], [-1.542, 4.597, 11.556], [-4.632, 3.152, 12.436], [-1.489, 6.219, 12.556], [1.506, 3.031, 12.583], [-1.587, 2.974, 12.613], [1.581, 6.099, 12.661], [-3.034, 5.957, 13.302], [-3.177, 3.046, 13.41], [-6.06, 3.04, 13.417], [0.016, 5.908, 13.465], [-0.096, 3.253, 13.499], [-4.759, 4.579, 13.621], [-1.502, 1.528, 13.801], [1.698, 4.391, 13.849], [-1.597, 7.296, 14.046], [0.129, 4.638, 14.979], [-4.542, 3.138, 14.998], [-3.026, 6.435, 15.093], [0.049, 1.002, 15.532], [-3.601, 4.678, 15.521], [-3.012, 2.255, 15.611], [-1.419, 5.554, 15.645], [0.815, 6.294, 15.688], [-0.702, 3.154, 15.745], [-2.284, 7.9, 15.967], [1.626, 4.031, 15.97], [0.034, 4.768, 17.014], [-2.999, 6.175, 16.996], [-1.461, 1.659, 17.035], [-4.505, 3.286, 16.998], [-2.23, 3.929, 17.226], [0.802, 2.377, 17.261], [-0.61, 7.055, 17.293], [2.347, 5.673, 17.302], [-1.482, 5.522, 18.486], [1.632, 3.965, 18.428], [-3.014, 2.47, 18.559], [0.106, 0.906, 18.585], [-0.696, 3.24, 18.515], [-3.764, 4.746, 18.505], [0.844, 6.285, 18.567], [-2.231, 7.828, 18.432], [-2.226, 3.99, 19.472], [0.834, 2.452, 19.453], [-0.683, 7.068, 19.444], [2.394, 5.504, 19.438], [-1.451, 5.54, 20.648], [1.611, 3.967, 20.624], [-2.985, 2.455, 20.666], [0.067, 0.894, 20.674], [-0.707, 3.216, 20.66], [-3.782, 4.76, 20.641], [0.868, 6.283, 20.678], [-2.218, 7.827, 20.616], [0.082, 4.753, 21.878], [-2.996, 6.29, 21.841], [-1.459, 1.668, 21.825], [-4.538, 3.213, 21.841], [-1.505, 5.479, 22.808], [1.661, 4.015, 22.795], [-3.003, 2.409, 22.786], [0.083, 0.932, 22.791], [-0.673, 3.154, 22.81], [-3.744, 4.726, 22.782], [0.828, 6.347, 22.817], [-2.252, 7.858, 22.773], [0.083, 4.746, 23.894], [-3.001, 6.298, 23.993], [-1.46, 1.671, 24.116], [-4.537, 3.21, 24.033], [-2.229, 3.724, 24.303], [1.05, 2.45, 24.306], [-0.896, 7.056, 24.305], [2.385, 5.769, 24.303]]}, "structure_relaxed_in_r2scan": {"lattice_angstrom": [[3.079, 6.157, 0.0], [-6.157, 3.079, 0.0], [-2.997, 0.135, 40.284]], "species": ["Be", "Be", "Be", "Be", "Be", "Be", "Be", "Be", "B", "B", "B", "B", "Be", "Be", "Be", "Be", "Be", "Be", "Be", "Be", "Be", "C", "C", "C", "C", "C", "Si", "Si", "Si", "Si", "Si", "C", "C", "C", "C", "C", "Si", "Si", "Si", "Si", "Si", "C", "C", "C", "C", "C", "Si", "Si", "Si", "Si", "Si", "C", "C", "C", "C", "C", "Si", "Si", "Si", "Si", "Si", "C", "C", "C", "C", "C", "Si", "Si", "Si", "Si", "Si", "C", "C", "C", "C", "C", "Si", "Si", "Si", "Si", "Si", "C", "C", "C", "C", "C", "Si", "Si", "Si", "Si", "Si", "C", "C", "C", "C", "C", "Si", "Si", "Si", "Si", "Si", "C", "C", "C", "C", "C", "Si", "Si", "Si", "Si", "Si", "C", "C", "C", "C", "C", "Si", "Si", "Si", "Si", "Si", "C", "C", "C", "C", "C", "Si", "Si", "Si", "Si", "Si", "C", "C", "C", "C", "C", "Be", "Be", "Be", "Be", "Be", "Be", "Be", "Be", "Be", "B", "B", "B", "Be", "Be", "Be", "Be", "Be", "Be", "Be", "Be", "Be", "Be", "Be", "Be", "Be", "Be", "Be", "Be", "Be", "Be", "Be", "Be", "Be", "Be", "Be", "Be", "B", "B", "B", "B", "Be", "Be", "Be", "Be", "Be", "Be", "Be", "Be", "B", "B", "B", "B", "Be", "Be", "Be", "Be", "Be", "Be", "Be", "Be", "Be", "Be", "Be", "Be", "Be", "Be", "Be", "Be"], "cartesian_positions_angstrom": [[1.546, 5.09, -14.904], [-1.551, 7.234, -14.898], [-3.497, 6.294, -14.782], [-5.744, 2.947, -14.785], [-2.457, 1.781, -14.584], [-0.627, 4.391, -14.591], [-0.383, 2.238, -14.439], [-2.706, 3.934, -14.444], [-4.093, 2.73, -14.022], [1.005, 3.439, -14.024], [-1.223, 0.464, -13.928], [-1.857, 5.703, -13.924], [-1.6, 7.584, -12.725], [1.598, 4.735, -12.725], [-1.49, 1.633, -12.496], [-1.59, 4.526, -12.498], [-3.206, 6.023, -12.45], [-6.026, 3.217, -12.454], [-3.217, 3.084, -12.337], [0.138, 3.077, -12.336], [-0.004, 6.158, -12.486], [-3.08, 7.698, -11.604], [-0.015, 7.663, -11.509], [0.014, 4.654, -11.509], [-3.03, 4.596, -11.42], [-0.049, 1.564, -11.42], [-4.618, 4.619, -10.424], [-1.543, 7.699, -10.362], [1.542, 4.617, -10.362], [-1.54, 1.528, -10.278], [-1.539, 4.632, -10.278], [-4.629, 3.08, -9.284], [-4.607, 6.158, -9.285], [1.539, 6.137, -9.247], [-1.539, 6.18, -9.246], [-1.539, 3.08, -9.232], [-3.07, 9.231, -8.17], [-3.088, 6.164, -8.171], [0.016, 3.075, -8.171], [-3.095, 3.084, -8.171], [0.0, 6.158, -8.158], [-3.086, 4.622, -7.082], [0.007, 1.537, -7.082], [-3.077, 1.544, -7.079], [-0.002, 4.616, -7.079], [-3.079, 7.697, -7.076], [-1.536, 1.543, -5.991], [-1.543, 4.616, -5.991], [-4.618, 4.618, -5.986], [1.539, 4.62, -5.988], [-1.539, 7.695, -5.987], [-4.617, 3.078, -4.899], [1.539, 3.08, -4.899], [1.539, 6.16, -4.901], [-1.539, 3.079, -4.9], [-1.54, 6.155, -4.901], [0.0, 6.157, -3.81], [-3.079, 3.079, -3.81], [-3.079, 6.157, -3.81], [0.0, 0.0, -3.81], [0.0, 3.079, -3.81], [-3.079, 1.539, -2.721], [-3.079, 4.618, -2.721], [-3.079, 7.696, -2.721], [0.0, 1.539, -2.721], [0.0, 4.618, -2.721], [1.539, 4.618, -1.633], [-1.539, 1.539, -1.633], [-1.539, 4.618, -1.633], [-1.539, 7.696, -1.633], [-4.618, 4.618, -1.633], [1.539, 6.157, -0.544], [-1.539, 3.079, -0.544], [-1.539, 6.157, -0.544], [-4.618, 3.079, -0.544], [1.539, 3.079, -0.544], [-3.079, 6.157, 0.544], [0.0, 0.0, 0.544], [0.0, 3.079, 0.544], [0.0, 6.157, 0.544], [-3.079, 3.079, 0.544], [-3.079, 7.696, 1.633], [0.0, 1.539, 1.633], [0.0, 4.618, 1.633], [-3.079, 1.539, 1.633], [-3.079, 4.618, 1.633], [-1.539, 4.618, 2.721], [-1.539, 7.696, 2.721], [-4.618, 4.618, 2.721], [1.539, 4.618, 2.721], [-1.539, 1.539, 2.721], [-1.539, 6.157, 3.81], [-4.618, 3.079, 3.81], [1.539, 3.079, 3.81], [1.539, 6.157, 3.81], [-1.539, 3.079, 3.81], [-0.0, 3.076, 4.898], [0.001, 6.157, 4.897], [-3.079, 3.079, 4.897], [-3.079, 6.158, 4.898], [0.0, -0.002, 4.899], [0.001, 4.617, 5.981], [-3.077, 1.54, 5.984], [-3.083, 4.619, 5.984], [-3.076, 7.696, 5.988], [-0.001, 1.536, 5.989], [-1.541, 4.621, 7.065], [1.538, 4.613, 7.073], [-1.533, 7.697, 7.076], [-1.542, 1.536, 7.076], [-4.619, 4.617, 7.08], [-1.542, 3.088, 8.15], [-1.532, 6.156, 8.155], [1.53, 6.146, 8.162], [-4.612, 3.076, 8.172], [1.539, 3.078, 8.169], [3.069, 6.146, 9.241], [-0.017, 3.092, 9.243], [-3.062, 6.159, 9.244], [-3.061, 3.083, 9.259], [-0.008, 6.143, 9.263], [-0.028, 1.546, 10.295], [0.011, 7.684, 10.331], [-3.082, 7.687, 10.337], [-3.04, 4.638, 10.34], [-0.016, 4.604, 10.381], [-4.63, 4.644, 11.301], [-1.528, 7.725, 11.417], [-1.536, 1.512, 11.412], [1.543, 4.599, 11.425], [-1.542, 4.602, 11.551], [-4.633, 3.162, 12.382], [-1.49, 6.228, 12.55], [1.496, 3.025, 12.569], [-1.593, 2.975, 12.598], [1.592, 6.096, 12.638], [-3.042, 5.956, 13.302], [-3.194, 3.038, 13.368], [-6.042, 3.016, 13.388], [0.026, 5.902, 13.467], [-0.111, 3.243, 13.497], [-4.753, 4.553, 13.568], [-1.501, 1.523, 13.77], [1.672, 4.355, 13.838], [-1.605, 7.235, 14.061], [0.123, 4.651, 14.974], [-4.561, 3.106, 14.955], [-3.028, 6.424, 15.084], [0.022, 0.989, 15.531], [-3.523, 4.607, 15.455], [-3.004, 2.269, 15.638], [-1.392, 5.594, 15.682], [0.823, 6.298, 15.707], [-0.713, 3.168, 15.725], [-2.247, 7.856, 16.01], [1.627, 4.066, 15.971], [0.032, 4.759, 17.016], [-3.06, 6.126, 16.986], [-1.448, 1.678, 17.024], [-4.505, 3.291, 16.971], [-2.238, 3.921, 17.241], [0.8, 2.397, 17.272], [-0.572, 7.068, 17.311], [2.366, 5.705, 17.302], [-1.482, 5.521, 18.506], [1.619, 3.976, 18.451], [-2.973, 2.462, 18.575], [0.074, 0.928, 18.61], [-0.704, 3.231, 18.543], [-3.78, 4.751, 18.546], [0.875, 6.32, 18.593], [-2.216, 7.859, 18.46], [-2.239, 4.003, 19.525], [0.828, 2.45, 19.51], [-0.682, 7.067, 19.48], [2.398, 5.507, 19.493], [-1.447, 5.539, 20.67], [1.607, 3.974, 20.649], [-2.999, 2.477, 20.689], [0.08, 0.894, 20.701], [-0.707, 3.23, 20.692], [-3.789, 4.766, 20.678], [0.864, 6.266, 20.7], [-2.214, 7.84, 20.642], [0.076, 4.754, 21.894], [-2.995, 6.3, 21.844], [-1.461, 1.676, 21.823], [-4.539, 3.22, 21.845], [-1.504, 5.499, 22.835], [1.665, 4.017, 22.822], [-2.991, 2.415, 22.821], [0.071, 0.94, 22.825], [-0.688, 3.149, 22.862], [-3.741, 4.738, 22.818], [0.838, 6.365, 22.865], [-2.25, 7.856, 22.804], [0.082, 4.752, 23.925], [-2.999, 6.305, 24.058], [-1.461, 1.677, 24.293], [-4.54, 3.217, 24.093], [-2.224, 3.679, 24.372], [1.114, 2.464, 24.38], [-0.954, 7.058, 24.383], [2.381, 5.829, 24.37]]}}, {"contact_face": "(100)", "contact_strains_percent": [2.8, -1.6], "area_angstrom2": 47.4, "formula": "C50B18Be72Si49", "electron_barrier_eV": 0.18, "hole_barrier_eV": 2.04, "interface_energy_J_per_m2": 2.21, "rough_electron_barriers_at_the_semiconductors_upper_and_lower_faces_from_the_field_in_its_middle_eV": [-0.56, 0.92], "k_mesh": [4, 4, 1], "largest_force_eV_per_angstrom": 0.037, "relaxation_settled": true, "thickest_mixed_layer_angstrom": 0.9, "contact_atoms": 90, "contact_atoms_over_3.6_angstrom_from_the_semiconductors": 59, "structure_from_the_learned_potential": {"lattice_angstrom": [[3.079, 6.157, 0.0], [-6.157, 3.079, 0.0], [-1.431, 0.05, 37.272]], "species": ["Be", "Be", "B", "Be", "Be", "Be", "B", "Be", "Be", "Be", "Be", "B", "Be", "Be", "Be", "Be", "Be", "Be", "B", "Si", "Si", "Si", "Si", "Be", "C", "C", "C", "C", "C", "Si", "Si", "Si", "Si", "Si", "C", "C", "C", "C", "C", "Si", "Si", "Si", "Si", "Si", "C", "C", "C", "C", "C", "Si", "Si", "Si", "Si", "Si", "C", "C", "C", "C", "C", "Si", "Si", "Si", "Si", "Si", "C", "C", "C", "C", "C", "Si", "Si", "Si", "Si", "Si", "C", "C", "C", "C", "C", "Si", "Si", "Si", "Si", "Si", "C", "C", "C", "C", "C", "Si", "Si", "Si", "Si", "Si", "C", "C", "C", "C", "C", "Si", "Si", "Si", "Si", "Si", "C", "C", "C", "C", "C", "Si", "Si", "Si", "Si", "Si", "Be", "C", "C", "C", "C", "C", "Be", "B", "Be", "Be", "Be", "Be", "B", "Be", "Be", "Be", "Be", "Be", "B", "B", "Be", "Be", "Be", "Be", "Be", "Be", "Be", "Be", "Be", "Be", "Be", "Be", "Be", "B", "B", "Be", "Be", "Be", "Be", "Be", "Be", "B", "B", "Be", "Be", "Be", "Be", "Be", "Be", "Be", "Be", "Be", "Be", "B", "B", "Be", "Be", "Be", "Be", "Be", "Be", "B", "B", "Be", "Be", "Be", "Be", "Be", "Be", "Be", "Be", "Be", "Be", "B", "B"], "cartesian_positions_angstrom": [[0.221, 7.146, -13.883], [-5.054, 3.894, -13.849], [-3.283, 4.994, -13.874], [-3.524, 7.077, -13.838], [0.677, 4.941, -13.837], [-1.382, 4.015, -13.814], [-1.66, 8.022, -13.828], [-0.696, 1.833, -13.788], [-3.161, 3.022, -13.75], [-1.598, 6.065, -13.755], [-4.75, 5.714, -12.609], [1.542, 4.548, -12.265], [-2.814, 8.487, -12.221], [1.439, 6.489, -12.206], [-2.694, 4.504, -12.131], [-1.694, 2.46, -12.137], [-0.683, 7.682, -12.127], [-0.345, 4.958, -12.06], [0.024, 1.349, -11.982], [-4.588, 4.62, -10.439], [1.818, 4.618, -10.316], [-1.768, 7.72, -10.244], [-1.597, 4.614, -10.236], [-1.435, 1.512, -10.152], [-4.613, 6.134, -9.296], [1.545, 6.15, -9.287], [-1.538, 3.059, -9.261], [-4.611, 3.131, -9.256], [-1.566, 6.164, -9.2], [-0.004, 3.08, -8.197], [0.031, 6.158, -8.193], [-0.019, 0.031, -8.18], [-3.063, 3.076, -8.18], [-3.103, 6.146, -8.136], [0.005, 4.619, -7.09], [0.002, 7.695, -7.088], [-3.082, 7.709, -7.081], [-0.001, 1.556, -7.077], [-3.084, 4.608, -7.064], [-1.538, 7.696, -5.996], [-1.534, 4.616, -5.993], [-1.54, 1.546, -5.991], [1.537, 4.624, -5.992], [-4.623, 4.617, -5.985], [-4.619, 3.077, -4.898], [1.539, 3.082, -4.897], [1.538, 6.162, -4.898], [-1.539, 3.081, -4.896], [-1.538, 6.157, -4.901], [0.0, 6.157, -3.81], [-3.079, 3.079, -3.81], [-3.079, 6.157, -3.81], [0.0, 0.0, -3.81], [0.0, 3.079, -3.81], [-3.079, 1.539, -2.721], [-3.079, 4.618, -2.721], [-3.079, 7.696, -2.721], [0.0, 1.539, -2.721], [0.0, 4.618, -2.721], [1.539, 4.618, -1.633], [-1.539, 1.539, -1.633], [-1.539, 4.618, -1.633], [-1.539, 7.696, -1.633], [-4.618, 4.618, -1.633], [1.539, 6.157, -0.544], [-1.539, 3.079, -0.544], [-1.539, 6.157, -0.544], [-4.618, 3.079, -0.544], [1.539, 3.079, -0.544], [-3.079, 6.157, 0.544], [0.0, 0.0, 0.544], [0.0, 3.079, 0.544], [0.0, 6.157, 0.544], [-3.079, 3.079, 0.544], [-3.079, 7.696, 1.633], [0.0, 1.539, 1.633], [0.0, 4.618, 1.633], [-3.079, 1.539, 1.633], [-3.079, 4.618, 1.633], [-1.539, 4.618, 2.721], [-1.539, 7.696, 2.721], [-4.618, 4.618, 2.721], [1.539, 4.618, 2.721], [-1.539, 1.539, 2.721], [-1.539, 6.157, 3.81], [-4.618, 3.079, 3.81], [1.539, 3.079, 3.81], [1.539, 6.157, 3.81], [-1.539, 3.079, 3.81], [-0.0, 3.072, 4.891], [-0.003, 6.155, 4.888], [-3.08, 3.076, 4.898], [-3.078, 6.155, 4.885], [0.004, 0.002, 4.886], [-3.081, 7.697, 5.98], [0.002, 4.614, 5.989], [-3.077, 4.628, 5.993], [-0.009, 7.682, 5.997], [0.01, 1.534, 5.998], [1.548, 4.61, 7.037], [-1.538, 1.506, 7.058], [-1.535, 4.616, 7.066], [-1.562, 7.705, 7.075], [-4.604, 4.634, 7.086], [-1.555, 3.038, 8.114], [-1.56, 6.167, 8.161], [-4.611, 3.099, 8.174], [1.563, 6.131, 8.22], [1.546, 3.096, 8.238], [-3.058, 3.069, 9.2], [-0.059, 6.227, 9.238], [-0.096, 3.014, 9.251], [-6.065, 3.151, 9.347], [-3.004, 6.067, 9.371], [1.56, 4.608, 9.465], [-0.033, 4.62, 10.187], [-3.091, 7.715, 10.3], [-3.056, 4.506, 10.383], [-2.994, 1.519, 10.421], [-0.069, 1.599, 10.472], [-1.509, 4.662, 11.194], [-1.502, 1.486, 11.299], [-4.564, 4.494, 11.349], [-1.675, 7.804, 11.331], [-3.015, 2.996, 11.472], [2.151, 5.118, 11.764], [0.272, 4.571, 11.769], [0.184, 6.49, 11.939], [-0.018, 2.632, 12.066], [-4.551, 3.059, 13.136], [-2.182, 2.008, 13.236], [-0.791, 5.014, 13.256], [-4.716, 5.005, 13.328], [-3.056, 8.08, 13.415], [1.176, 4.014, 13.342], [-2.829, 4.131, 13.376], [-3.091, 6.17, 13.386], [-1.248, 7.185, 13.42], [-0.38, 0.795, 13.449], [1.966, 5.543, 15.08], [0.4, 2.491, 15.004], [-2.288, 7.712, 15.066], [-3.91, 4.603, 15.026], [0.073, 6.513, 14.964], [-1.477, 3.435, 15.04], [-1.771, 5.5, 14.98], [-3.298, 2.435, 14.978], [0.118, 4.56, 15.011], [-1.414, 1.482, 15.015], [1.176, 4.028, 16.716], [-0.349, 0.96, 16.71], [-3.07, 6.153, 16.694], [-4.607, 3.073, 16.735], [-1.24, 7.165, 16.723], [-2.793, 4.082, 16.691], [-3.139, 8.115, 16.735], [-4.681, 5.032, 16.715], [-0.724, 4.974, 16.691], [-2.25, 1.9, 16.694], [1.962, 5.565, 18.405], [0.423, 2.479, 18.391], [-2.308, 7.699, 18.4], [-3.835, 4.605, 18.387], [0.064, 6.51, 18.378], [-1.486, 3.439, 18.381], [-1.765, 5.51, 18.385], [-3.308, 2.413, 18.387], [0.122, 4.555, 18.381], [-1.419, 1.482, 18.391], [1.177, 4.022, 20.067], [-0.354, 0.954, 20.077], [-3.071, 6.153, 20.073], [-4.6, 3.07, 20.067], [-1.248, 7.156, 20.064], [-2.783, 4.091, 20.075], [-3.134, 8.111, 20.079], [-4.671, 5.027, 20.068], [-0.714, 4.972, 20.064], [-2.263, 1.902, 20.083], [1.964, 5.547, 21.756], [0.413, 2.484, 21.765], [-2.296, 7.698, 21.749], [-3.853, 4.622, 21.755], [0.063, 6.512, 21.759], [-1.478, 3.433, 21.73], [-1.765, 5.507, 21.756], [-3.291, 2.426, 21.819], [0.118, 4.559, 21.738], [-1.41, 1.466, 21.754]]}, "structure_relaxed_in_r2scan": {"lattice_angstrom": [[3.079, 6.157, 0.0], [-6.157, 3.079, 0.0], [-1.417, 0.083, 37.271]], "species": ["Be", "Be", "B", "Be", "Be", "Be", "B", "Be", "Be", "Be", "Be", "B", "Be", "Be", "Be", "Be", "Be", "Be", "B", "Si", "Si", "Si", "Si", "Be", "C", "C", "C", "C", "C", "Si", "Si", "Si", "Si", "Si", "C", "C", "C", "C", "C", "Si", "Si", "Si", "Si", "Si", "C", "C", "C", "C", "C", "Si", "Si", "Si", "Si", "Si", "C", "C", "C", "C", "C", "Si", "Si", "Si", "Si", "Si", "C", "C", "C", "C", "C", "Si", "Si", "Si", "Si", "Si", "C", "C", "C", "C", "C", "Si", "Si", "Si", "Si", "Si", "C", "C", "C", "C", "C", "Si", "Si", "Si", "Si", "Si", "C", "C", "C", "C", "C", "Si", "Si", "Si", "Si", "Si", "C", "C", "C", "C", "C", "Si", "Si", "Si", "Si", "Si", "Be", "C", "C", "C", "C", "C", "Be", "B", "Be", "Be", "Be", "Be", "B", "Be", "Be", "Be", "Be", "Be", "B", "B", "Be", "Be", "Be", "Be", "Be", "Be", "Be", "Be", "Be", "Be", "Be", "Be", "Be", "B", "B", "Be", "Be", "Be", "Be", "Be", "Be", "B", "B", "Be", "Be", "Be", "Be", "Be", "Be", "Be", "Be", "Be", "Be", "B", "B", "Be", "Be", "Be", "Be", "Be", "Be", "B", "B", "Be", "Be", "Be", "Be", "Be", "Be", "Be", "Be", "Be", "Be", "B", "B"], "cartesian_positions_angstrom": [[0.208, 7.131, -13.874], [-5.054, 3.871, -13.873], [-3.308, 4.98, -13.855], [-3.535, 7.069, -13.851], [0.662, 4.931, -13.842], [-1.372, 3.986, -13.827], [-1.674, 8.003, -13.827], [-0.705, 1.787, -13.808], [-3.167, 3.008, -13.738], [-1.619, 6.044, -13.798], [-4.71, 5.677, -12.581], [1.518, 4.536, -12.254], [-2.833, 8.493, -12.226], [1.422, 6.461, -12.206], [-2.666, 4.479, -12.152], [-1.717, 2.41, -12.174], [-0.706, 7.675, -12.142], [-0.373, 4.934, -12.075], [0.002, 1.333, -11.992], [-4.564, 4.61, -10.404], [1.862, 4.618, -10.302], [-1.768, 7.719, -10.235], [-1.631, 4.618, -10.229], [-1.446, 1.522, -10.128], [-4.603, 6.135, -9.278], [1.548, 6.154, -9.276], [-1.538, 3.065, -9.254], [-4.606, 3.124, -9.235], [-1.568, 6.158, -9.198], [-0.003, 3.085, -8.19], [0.033, 6.154, -8.189], [-0.017, 0.034, -8.168], [-3.061, 3.074, -8.165], [-3.098, 6.142, -8.12], [0.007, 4.619, -7.082], [0.002, 7.691, -7.081], [-3.08, 7.709, -7.073], [-0.001, 1.557, -7.069], [-3.081, 4.606, -7.051], [-1.537, 7.694, -5.992], [-1.532, 4.617, -5.988], [-1.54, 1.546, -5.99], [1.537, 4.624, -5.989], [-4.622, 4.616, -5.98], [-4.62, 3.075, -4.892], [1.54, 3.082, -4.892], [1.539, 6.162, -4.893], [-1.539, 3.08, -4.891], [-1.537, 6.157, -4.894], [0.0, 6.157, -3.81], [-3.079, 3.079, -3.81], [-3.079, 6.157, -3.81], [0.0, 0.0, -3.81], [0.0, 3.079, -3.81], [-3.079, 1.539, -2.721], [-3.079, 4.618, -2.721], [-3.079, 7.696, -2.721], [0.0, 1.539, -2.721], [0.0, 4.618, -2.721], [1.539, 4.618, -1.633], [-1.539, 1.539, -1.633], [-1.539, 4.618, -1.633], [-1.539, 7.696, -1.633], [-4.618, 4.618, -1.633], [1.539, 6.157, -0.544], [-1.539, 3.079, -0.544], [-1.539, 6.157, -0.544], [-4.618, 3.079, -0.544], [1.539, 3.079, -0.544], [-3.079, 6.157, 0.544], [0.0, 0.0, 0.544], [0.0, 3.079, 0.544], [0.0, 6.157, 0.544], [-3.079, 3.079, 0.544], [-3.079, 7.696, 1.633], [0.0, 1.539, 1.633], [0.0, 4.618, 1.633], [-3.079, 1.539, 1.633], [-3.079, 4.618, 1.633], [-1.539, 4.618, 2.721], [-1.539, 7.696, 2.721], [-4.618, 4.618, 2.721], [1.539, 4.618, 2.721], [-1.539, 1.539, 2.721], [-1.539, 6.157, 3.81], [-4.618, 3.079, 3.81], [1.539, 3.079, 3.81], [1.539, 6.157, 3.81], [-1.539, 3.079, 3.81], [0.0, 3.075, 4.894], [-0.004, 6.156, 4.891], [-3.08, 3.077, 4.899], [-3.079, 6.158, 4.888], [0.002, 0.004, 4.89], [-3.086, 7.701, 5.979], [0.003, 4.616, 5.992], [-3.08, 4.628, 5.99], [-0.013, 7.684, 5.992], [0.008, 1.538, 5.996], [1.547, 4.616, 7.056], [-1.543, 1.509, 7.059], [-1.54, 4.619, 7.067], [-1.566, 7.706, 7.074], [-4.608, 4.64, 7.09], [-1.56, 3.041, 8.109], [-1.567, 6.171, 8.152], [-4.617, 3.102, 8.166], [1.556, 6.139, 8.212], [1.543, 3.095, 8.234], [-3.068, 3.082, 9.196], [-0.067, 6.225, 9.235], [-0.099, 3.012, 9.251], [-6.072, 3.147, 9.353], [-3.006, 6.075, 9.38], [1.547, 4.593, 9.583], [-0.057, 4.613, 10.169], [-3.083, 7.72, 10.314], [-3.059, 4.518, 10.387], [-3.004, 1.522, 10.416], [-0.077, 1.599, 10.477], [-1.491, 4.656, 11.186], [-1.534, 1.48, 11.267], [-4.57, 4.474, 11.379], [-1.663, 7.822, 11.349], [-3.012, 3.004, 11.454], [2.146, 5.13, 11.803], [0.284, 4.606, 11.766], [0.169, 6.504, 11.968], [0.02, 2.63, 12.068], [-4.496, 3.046, 13.169], [-2.214, 1.946, 13.251], [-0.814, 5.052, 13.241], [-4.713, 5.027, 13.324], [-3.055, 8.08, 13.412], [1.184, 4.01, 13.34], [-2.799, 4.129, 13.368], [-3.103, 6.167, 13.468], [-1.247, 7.176, 13.45], [-0.279, 0.804, 13.549], [1.953, 5.552, 15.095], [0.414, 2.524, 15.046], [-2.307, 7.698, 15.069], [-3.902, 4.588, 15.022], [0.08, 6.5, 14.996], [-1.47, 3.424, 15.071], [-1.765, 5.49, 14.979], [-3.298, 2.433, 14.985], [0.131, 4.551, 15.012], [-1.402, 1.472, 15.02], [1.188, 4.02, 16.712], [-0.342, 0.95, 16.73], [-3.073, 6.149, 16.667], [-4.603, 3.074, 16.74], [-1.237, 7.168, 16.722], [-2.791, 4.074, 16.698], [-3.142, 8.121, 16.736], [-4.686, 5.034, 16.716], [-0.721, 4.976, 16.697], [-2.249, 1.91, 16.704], [1.957, 5.566, 18.402], [0.42, 2.485, 18.392], [-2.29, 7.736, 18.403], [-3.849, 4.585, 18.388], [0.067, 6.509, 18.348], [-1.478, 3.44, 18.358], [-1.774, 5.51, 18.384], [-3.308, 2.422, 18.404], [0.147, 4.551, 18.38], [-1.395, 1.475, 18.396], [1.194, 4.021, 20.074], [-0.339, 0.948, 20.064], [-3.067, 6.157, 20.092], [-4.59, 3.066, 20.085], [-1.235, 7.153, 20.049], [-2.766, 4.088, 20.069], [-3.145, 8.116, 20.079], [-4.679, 5.04, 20.065], [-0.706, 4.974, 20.06], [-2.246, 1.897, 20.086], [1.96, 5.55, 21.755], [0.416, 2.511, 21.729], [-2.283, 7.687, 21.733], [-3.841, 4.63, 21.751], [0.063, 6.514, 21.748], [-1.473, 3.434, 21.746], [-1.771, 5.504, 21.736], [-3.29, 2.441, 21.817], [0.136, 4.555, 21.737], [-1.384, 1.464, 21.755]]}}], "notes_on_the_results": {"notes": ["at electron barriers under 0.02 eV the Fermi level is inside r²SCAN's own conduction band, whose electrons may hold the barrier up", "the search could add or remove atoms at the chemical potentials given, as if from a reservoir, and the interface energy includes what that gained; had the two crystals been their only source, with pure elements left over, the same cells would give 2.34 J/m², or less if those elements reacted in turn"]}, "run_times": ["structure search with the learned potential PET-MAD, 2 runs (189 to 204 atoms): 1,434 to 1,768 s each on 16 vCPUs (AMD EPYC).", "r²SCAN relaxation in our DFT code, 2 runs (189 to 204 atoms): 60 to 109 s each on 16 vCPUs (AMD EPYC).", "r²SCAN single point in our DFT code (204 atoms): 495 s on 16 vCPUs (AMD EPYC).", "r²SCAN single point in our DFT code (189 atoms): 96 s on 16 vCPUs (Intel Xeon)."]}